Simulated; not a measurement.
{"formula": "Ca4Bi2O9", "space_group": "P2_1/c", "property": "spin–orbit splittings at the band edges", "method": {"name": "r²SCAN with spin–orbit coupling", "program": "dft", "known_error": "In our tests on 11 semiconductors with no atom heavier than tellurium, r²SCAN's split-off energies were typically 5% under the measured ones (in Carrier and Wei, arXiv:cond-mat/0403409), while its gaps are usually too narrow, and its spin splittings have had only one test against measurement (Sakano et al., arXiv:1205.3005)."}, "notes": ["The bands, and so the gap, were made self-consistent with spin–orbit coupling, with no atom moved.", "The crystal has an inversion, which with time reversal keeps every level twofold, so no band's spins are split.", "Coordinates of k are in the reciprocal axes of the conventional cell.", "The remaining notes are on the crystal's structure and ground state.", "The gap in r²SCAN is typically 20 to 30% too narrow, by our tests."], "structure": {"cell": {"a": 8.156, "b": 5.914, "c": 18.816, "beta": 115}, "sites": [["Ca", "4e", 0.0617, 0.0606, 0.8251], ["Ca", "4e", 0.1614, 0.5005, 0.1686], ["Ca", "4e", 0.2386, 0.5554, 0.0077], ["Ca", "4e", 0.4057, 0.057, 0.1671], ["Bi", "2a", 0, 0, 0], ["Bi", "2b", 0.5, 0, 0], ["Bi", "4e", 0.3323, 0.5073, 0.8366], ["O", "4e", 0.0989, 0.1992, 0.556], ["O", "4e", 0.1502, 0.0676, 0.3818], ["O", "4e", 0.1519, 0.6695, 0.6023], ["O", "4e", 0.1852, 0.1852, 0.2388], ["O", "4e", 0.2025, 0.7029, 0.2782], ["O", "4e", 0.2166, 0.5561, 0.4579], ["O", "4e", 0.465, 0.0535, 0.7008], ["O", "4e", 0.4865, 0.2059, 0.9041], ["O", "4e", 0.4837, 0.2104, 0.563]], "relaxed_in": "r²SCAN", "starting_structure": "a guess, made by putting other elements into another crystal's structure, and relaxing or resizing it with learned potentials"}, "values": {"r²SCAN_gap_without_the_coupling_eV": 1.58, "r²SCAN_gap_with_the_coupling_eV": 1.61, "valence_top_at": "zone-boundary point k = (0.5, 0, 0)", "conduction_bottom_at": "Γ", "valence_spin_splitting_meV": 0, "valence_spin_splitting_coefficient_α_eV_Å": 0, "conduction_spin_splitting_meV": 0, "conduction_spin_splitting_coefficient_α_eV_Å": 0}, "ground_state": {"method": "r²SCAN", "program": "dft", "energy_above_hull_meV_per_atom": 0, "magnetic_order": "none"}, "notes_on_the_results": {"notes": ["Without the coupling, neither edge is a threefold level that lies clear of the other bands, so no split-off energy is given."]}, "run_times": {"this_property": ["r²SCAN+SOC single point with band energies (60 atoms, 12 k-points, with a search for the band edges over many further k-points): 55 s on 16 vCPUs (AMD EPYC)."]}}